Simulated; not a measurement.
{"series": "Capture at the levels of Hf_Si–K_i in α-quartz SiO₂", "what_changes": "the charge", "about": "These values are gathered from the members' own records, and the series may have further members that aren't given here. A pair of members is compared in the methods that have both. The methods disagree on it if two put it in opposite orders, each by more than any stated margin, and it's otherwise too close to tell if one is within that margin. Signs are counted likewise. A percentage is null where the mean size is within the margin. Agreement between methods doesn't show that they're right.", "quantities": [{"quantity": "the level above the valence band, in eV", "methods_and_checks": ["DFT, in supercells of 120 to 224 sites, with the screened hybrid HSE06, r²SCAN with 1/ε∞ of exact exchange (DD-r²SCAN), the middle-range hybrid HISS and plain r²SCAN. Each has its own band edges and its own curves, along the line between the two charges' minima. A small v is a vacancy. HSE06's levels passed their lab check, missing 55 measured ones, mostly in Si, Ge and GaN, by 0.13 eV on average (10% of the gap), while HISS's and r²SCAN's failed it. HSE06's differences within a host missed by 0.14 eV, nearly their own mean size, its only three in oxides were about 0.4 eV too shallow, and no gate oxide or silicon nitride was checked."], "members": [{"member": "(+1/0)", "note": "0 is never the stable charge. Its own record has further notes.", "HSE06": 6.79, "DD-r²SCAN": 8.4, "HISS": 7.51, "r²SCAN": 5.84}, {"member": "(0/-1)", "note": "0 is never the stable charge. Its own record has further notes.", "HSE06": 5.93, "HISS": 6.84, "r²SCAN": 5.12}], "agreement": {"margin": 0.03, "all methods": {"on_each_member's_sign": {"agree": 2, "disagree": 0}, "on_each_pair's_order": {"disagree": 0}}, "HISS against HSE06": {"on_each_member's_sign": {"agree": 2, "disagree": 0}, "on_each_pair's_order": {"disagree": 0}, "mean_difference": 0.815, "mean_absolute_difference_as_percent_of_the_mean_size": 12.8, "mean_absolute_difference_in_changes_between_members_as_percent_of_their_mean_size": 22.1}, "r²SCAN against HSE06": {"on_each_member's_sign": {"agree": 2, "disagree": 0}, "on_each_pair's_order": {"disagree": 0}, "mean_difference": -0.88, "mean_absolute_difference_as_percent_of_the_mean_size": 13.8, "mean_absolute_difference_in_changes_between_members_as_percent_of_their_mean_size": 16.3}}}, {"quantity": "the mean of the two charges' relaxation energies, in eV", "methods_and_checks": ["DFT, in supercells of 120 to 224 sites, with the screened hybrid HSE06, r²SCAN with 1/ε∞ of exact exchange (DD-r²SCAN), the middle-range hybrid HISS and plain r²SCAN. Each has its own band edges and its own curves, along the line between the two charges' minima. A small v is a vacancy. These missed their lab check: 20 in HSE06, mostly in GaN, were too large by 0.17 eV on average (53% of their mean), as an offset and not a factor, though changes within a host were good to 28%."], "members": [{"member": "(+1/0)", "note": "0 is never the stable charge. Its own record has further notes. HSE06's, DD-r²SCAN's, HISS's and r²SCAN's rest on an extended curve.", "DD-r²SCAN": 1.97, "HISS": 1.92}, {"member": "(0/-1)", "note": "0 is never the stable charge. Its own record has further notes. r²SCAN's rests on an extended curve.", "HSE06": 2.83, "HISS": 3.1, "r²SCAN": 2.69}]}, {"quantity": "the classical barrier to capturing an electron, in eV, where the level is in the gap and the curves give one under 2.5", "methods_and_checks": ["DFT, in supercells of 120 to 224 sites, with the screened hybrid HSE06, r²SCAN with 1/ε∞ of exact exchange (DD-r²SCAN), the middle-range hybrid HISS and plain r²SCAN. Each has its own band edges and its own curves, along the line between the two charges' minima. A small v is a vacancy. These missed their lab check: half of 16 in HSE06 were 0.12 to 2.3 eV where the measured activation energy is under 0.09, so a high one doesn't show that the real capture is slow."], "members": [{"member": "(+1/0)", "note": "0 is never the stable charge. Its own record has further notes. HSE06's, DD-r²SCAN's, HISS's and r²SCAN's rest on an extended curve.", "DD-r²SCAN": 0.02, "HISS": 0.09}, {"member": "(0/-1)", "note": "0 is never the stable charge. Its own record has further notes. r²SCAN's rests on an extended curve."}]}]}